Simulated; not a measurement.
{"formula": "NaSr3Br7", "space_group": "Cmcm", "property": "band gap", "method": {"name": "HSE06, without phonons or spin–orbit coupling, but for the values that name the coupling", "program": "dft"}, "structure": {"cell": {"a": 10.423, "b": 14.316, "c": 9.985}, "sites": [["Na", "4a", 0, 0, 0], ["Sr", "4b", 0, 0.5, 0], ["Sr", "8g", 0.2241, 0.227, 0.25], ["Br", "4c", 0, 0.0903, 0.25], ["Br", "4c", 0, 0.3674, 0.25], ["Br", "4c", 0, 0.6378, 0.25], ["Br", "16h", 0.2311, 0.1239, 0.5293]], "relaxed_in": "r²SCAN+rVV10", "starting_structure": "a calculated one from the Alexandria database"}, "values": {"band_gap_eV": 4.98, "gap_type": "direct", "valence_top_at": "Γ", "conduction_bottom_at": "Γ", "least_direct_gap_eV": 4.98, "band_gap_with_spin_orbit_eV": 4.92}, "ground_state": {"method": "r²SCAN+rVV10", "program": "dft", "energy_above_hull_meV_per_atom": 63, "band_gap_eV": 4.34, "magnetic_order": "none"}, "notes_on_the_results": {"notes": ["The gap with spin–orbit coupling is HSE06's, less the 0.06 eV that the coupling takes from the gap in r²SCAN on this structure."], "on_the_method": {"known_error": "In our tests on ten ionic halides to which it gave 4 to 6 eV, HSE06 was 1.1 to 2.6 eV narrower than the measured band gap."}}, "run_times": {"this_property": ["HSE06 single point with band energies (22 atoms, 8 k-points, bands at 3 k-points): 11 s on 32 vCPUs (AMD EPYC).", "r²SCAN single point (22 atoms, 16 k-points): 8 s on 4 vCPUs (AMD EPYC).", "r²SCAN single point (22 atoms, 60 k-points): 6 s on 16 vCPUs (AMD EPYC).", "r²SCAN single point with band energies (22 atoms, 16 k-points, bands at 39 k-points): 9 s on 16 vCPUs (AMD EPYC).", "r²SCAN single point with band energies (22 atoms, 16 k-points, bands at 8 k-points): 11 s on 4 vCPUs (AMD EPYC).", "r²SCAN+SOC single point with band energies (22 atoms, 16 k-points, with a search for the band edges over many further k-points): 15 s on 16 vCPUs (AMD EPYC).", "Together these used 15 vCPU-minutes.", "Of these, the runs added for a study of the band edges with spin–orbit coupling (methods run: r²SCAN, r²SCAN+SOC) used 9.3 vCPU-minutes.", "A calculation may also rest on runs that weren't added for it."]}}